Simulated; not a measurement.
{"formula": "C8H15F6N2P", "space_group": "P2_1/m", "property": "orbital make-up of the electronic states", "method": {"name": "r²SCAN+rVV10, with Löwdin's projections of the states", "program": "our DFT code", "known_error": "In our tests on 61 crystals, our DFT code and VASP agreed within 0.05 eV on a centre and 1 point on a share nine times in ten, but another choice of orbitals often changes a share by 10 to 60% of itself, and typically moves a centre by 0.1 eV, or by 0.3 for an early metal's d and 0.7 for a metal's p."}, "notes": ["Our DFT code projects the states on free atoms' orbitals, made orthogonal by Löwdin's method, and our own script averages over energy, so counts and shares are approximate.", "A shell's centre is the mean energy of the middle 80% of its filled states, over all its element's atoms, and its marks are the means around their 10% and 90% points. Its count includes its share of the bonds, so a formally empty shell has one too.", "Energies are from the valence-band top, and states are counted down to −12 eV. A shell may have gaps between its marks, so its centre is a mean and needn't be a level. Weight in a distant band can pull a mark far out, and the centre too.", "The shares of the highest filled and the lowest empty state are means over any states that are degenerate with them. Those within 0.3 eV can differ, since a flatter band nearby can outweigh that state.", "The rest of the states lies in shells that aren't named, such as most elements' outer s, or in no orbital, as between the atoms.", "The remaining notes are on the crystal's structure and ground state.", "In a crystal of molecules, the gap in r²SCAN+rVV10 was typically 35 to 45% narrower than by G₀W₀ in our tests."], "caution": "Some of these results are doubtful; see the notes after them.", "values": {"filled_shells": {"C 2p": {"electrons_per_atom": 3.0, "centre_eV": -4.14, "lower_mark_eV": -8.4, "upper_mark_eV": -1.0}, "H 1s": {"electrons_per_atom": 0.7, "centre_eV": -5.0, "lower_mark_eV": -10.7, "upper_mark_eV": -2.2}, "P 3p": {"electrons_per_atom": 0.8, "centre_eV": -7.26, "lower_mark_eV": -7.4, "upper_mark_eV": -6.9}, "N 2p": {"electrons_per_atom": 3.1, "centre_eV": -5.33, "lower_mark_eV": -9.9, "upper_mark_eV": -0.9}, "F 2p": {"electrons_per_atom": 5.6, "centre_eV": -4.13, "lower_mark_eV": -7.5, "upper_mark_eV": -2.2}}, "shares_within_0.3_eV_of_the_valence_band_top_percent": {"C 2p": 93, "N 2p": 5, "H 1s": 1, "F 2p": 1}, "shares_within_0.3_eV_of_the_conduction_band_bottom_percent": {"C 2p": 56, "N 2p": 34, "H 1s": 4, "the rest": 6}, "shares_of_the_highest_filled_state_percent": {"C 2p": 93, "N 2p": 5, "H 1s": 1, "F 2p": 1}, "shares_of_the_lowest_empty_state_percent": {"C 2p": 56, "N 2p": 32, "H 1s": 4, "P 3p": 1, "the rest": 7}}, "structure": {"cell": {"a": 7.916, "b": 8.273, "c": 8.987, "beta": 104.5}, "sites": [["C", "2e", -0.0022, 0.25, 0.3479], ["C", "2e", 0.188, 0.25, 0.4378], ["C", "2e", 0.2406, 0.25, 0.1725], ["C", "2e", 0.3674, 0.25, 0.9474], ["C", "2e", 0.478, 0.25, 0.3623], ["C", "2e", 0.5276, 0.25, 0.228], ["C", "4f", 0.2308, 0.0987, 0.5368], ["H", "2e", 0.1068, 0.25, 0.1073], ["H", "2e", 0.2308, 0.25, 0.8855], ["H", "2e", 0.5553, 0.25, 0.4794], ["H", "2e", 0.6541, 0.25, 0.204], ["H", "2e", 0.9176, 0.25, 0.43], ["H", "4f", 0.0335, 0.6425, 0.7243], ["H", "4f", 0.1488, 0.0975, 0.6181], ["H", "4f", 0.2046, -0.0099, 0.4665], ["H", "4f", 0.3671, 0.098, 0.6022], ["H", "4f", 0.4326, 0.1431, 0.9181], ["P", "2e", 0.8084, 0.25, 0.8229], ["N", "2e", 0.2985, 0.25, 0.3252], ["N", "2e", 0.3772, 0.25, 0.1114], ["F", "2e", 0.8333, 0.25, 0.6489], ["F", "2e", 0.7841, 0.25, -0.0038], ["F", "4f", 0.0435, 0.6118, 0.1307], ["F", "4f", 0.34, 0.6118, 0.2258]], "relaxed_in": "r²SCAN+rVV10", "starting_structure": "a measured one from the Crystallography Open Database"}, "ground_state": {"method": "r²SCAN+rVV10", "program": "our DFT code", "energy_above_hull_meV_per_atom": 101, "magnetic_order": "none"}, "notes_on_the_results": {"notes": ["What a shell has below the lowest energy that is counted, as in the 2s bands of N, O and F, is left out, so its count can be short. That limit may run through a band here, so the marks and centres of H 1s may depend on it.", "The remaining notes are on the crystal's structure and ground state.", "Its volume ends 7% smaller than in the measured structure from which it began. The calculation leaves out thermal and zero-point expansion."]}, "run_times": {"this_property": ["Our DFT code, r²SCAN+rVV10 single point with density of states (64 atoms, 36 k-points, 392-point k-mesh for the density of states): 85 s on 16 vCPUs (AMD EPYC)."]}}